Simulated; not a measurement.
{"formula": "Sr2SiO4", "space_group": "Pnma", "property": "surface energy and band edges", "of": {"face": "(1 0 0)", "termination": "half a plane of Sr2O2, with Sr at 1.14 Å, O at 1.34 Å, 2 O at 1.44 Å, Si at 1.60 Å, Si at 2.01 Å, 2 O at 2.17 Å, O at 2.27 Å, Sr at 2.48 Å and Sr2O2 at 3.58 Å beneath it as cut"}, "method": {"name": "r²SCAN on a slab, with HSE06 for the band edges that are marked so", "program": "dft", "known_error": "In our tests on ten faces, ionisation energies were on average 0.4 eV off in HSE06 and 0.8 in r²SCAN, and up to 1.1 and 1.7 too low (MgO), and seven faces' affinities 0.3 and 0.4 eV off on average, and up to 0.9 and 1.2; the surface energy is untested."}, "notes": ["The band edges are the crystal's own, and leave out the face's states in the gap.", "The cut leaves half of one plane on each side, and a face that ends in a whole plane can have very different values.", "The cut breaks 32.7 Sr–O (2.39 to 3.05 Å) bonds per nm², for the two new faces together.", "The slab is bare and stoichiometric. A learned potential (PET-OMat) chose its cut and starting positions, from which r²SCAN relaxed it, with its middle held. A reconstruction may have been missed.", "The remaining notes are on the crystal's structure and ground state.", "A real form can lie above another if it is made at high pressure or temperature. DFT can also misrank two forms, as r²SCAN puts rutile above anatase, and hcp Co above bcc.", "The gap in r²SCAN is typically 20 to 30% too narrow, by our tests."], "caution": "Some of these results are doubtful; see the notes after them.", "values": {"surface_energy_J_per_m2": 1.11, "ionisation_energy_eV": 4.42, "electron_affinity_eV": -0.92, "ionisation_energy_hse06_eV": 5.15, "electron_affinity_hse06_eV": -1.1, "gap_at_face_eV": 3.43, "filled_surface_states_above_valence_top_eV": 0.14, "empty_surface_states_below_conduction_bottom_eV": 1.77, "tensile_surface_stress_averaged_over_directions_N_per_m": 0.6, "outer_atoms_move_out_from_slab_middle_A": {"Sr": -0.13, "O": -0.06}}, "structure": {"cell": {"a": 7.076, "b": 5.601, "c": 9.82}, "sites": [["Sr", "4c", 0.0038, 0.25, 0.1965], ["Sr", "4c", 0.3449, 0.25, 0.9253], ["Si", "4c", 0.2788, 0.25, 0.5795], ["O", "4c", 0.0072, 0.25, 0.9259], ["O", "4c", 0.1844, 0.25, 0.426], ["O", "8d", 0.1982, 0.012, 0.6549]], "relaxed_in": "r²SCAN", "starting_structure": "a calculated one from the Materials Project", "slab": {"atoms": 84, "thickness_A": 21.2, "surface_cell": {"a": 5.6, "b": 9.82, "gamma": 90.0}}}, "ground_state": {"method": "r²SCAN", "program": "dft", "energy_above_hull_meV_per_atom": 6, "magnetic_order": "none"}, "notes_on_the_results": {"notes": ["Relaxed in a learned potential, the crystal itself gains a little by distorting, which may have lowered this surface energy by up to 0.06 J/m².", "The lowest of the face's empty states lies only 0.85 eV under the vacuum level, and so may reach well outside the face.", "Another cut of this face gives 1.09 J/m².", "The remaining notes are on the crystal's structure and ground state.", "The crystal lies 6 meV per atom above another structure of this formula, one from the Materials Project in space group P2_1/c."]}, "run_times": {"this_property": ["The learned potential PET-OMat, first guess at the structure, which DFT may not use (28 atoms): 10 s on 4 vCPUs (Intel Xeon).", "The learned potential PET-OMat, screening and relaxations of candidate slabs, 3 runs (at most 128 atoms): from 4.9 min (1 face) to 20 min (13 faces) on 16 vCPUs (AMD EPYC), summing to 32 min.", "r²SCAN relaxation in a fixed cell, 8 runs (cell with vacuum): from 92 s (56 atoms, 9 k-points, 4 steps) to 6.5 min (84 atoms, 6 k-points, 8 steps) on 16 vCPUs (AMD EPYC), summing to 27 min.", "r²SCAN single point, 10 runs (cell with vacuum): from 17 s (56 atoms, 6 k-points) to 78 s (84 atoms, 12 k-points) on 16 vCPUs (AMD EPYC), summing to 7.0 min.", "r²SCAN single point, 5 runs: from 12 s (28 atoms, 36 k-points) to 84 s (56 atoms, 6 k-points, cell with vacuum) on 4 vCPUs (AMD EPYC), summing to 3.2 min.", "r²SCAN single point with band energies, 4 runs (84 atoms, cell with vacuum): from 1.8 min (9 k-points, bands at 14 k-points) to 4.4 min (12 k-points, bands at 22 k-points) on 16 vCPUs (AMD EPYC), summing to 12 min.", "r²SCAN single point with band energies, 2 runs (28 atoms, bands at 1 k-point): 10 s (18 k-points) and 11 s (24 k-points) on 4 vCPUs (AMD EPYC).", "HSE06 single point with band energies (28 atoms, 18 k-points, bands at 1 k-point): 87 s on 16 vCPUs (AMD EPYC).", "HSE06 single point, 4 runs (56 atoms, cell with vacuum): from 7.3 min (6 k-points) to 12 min (4 k-points) on 16 vCPUs (AMD EPYC), summing to 39 min.", "Together these used 32 vCPU-hours.", "These runs were for 4 cuts of its faces together."]}}